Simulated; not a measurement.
{"formula": "C30H24CoN4O14", "space_group": "P-1", "property": "refractive index and optical absorption", "method": {"name": "r²SCAN+rVV10 by independent particles, moved to HSE06's gap, without excitons, local fields, phonons or spin–orbit coupling", "program": "dft", "known_error": "We have no test on magnets, and in our tests on 54 other crystals with direct gaps over 1.2 eV, it missed the refractive index measured below the gap by 3% on average."}, "notes": ["The onsets share the error of HSE06's gap. In our tests on 44 magnetic insulators of 3d metals, HSE06 missed the measured gap, mostly an edge of absorption, by 0.7 eV on average, and was usually too wide.", "Coordinates of k are in the reciprocal axes of the conventional cell.", "The remaining notes are on the crystal's structure and ground state.", "Without a U, the gap in r²SCAN+rVV10 of a compound with moments on an open d shell can be several times too narrow.", "r²SCAN+rVV10 can choose the wrong magnetic order, or give one to a crystal that really has none."], "caution": "Some of these results are doubtful; see the notes after them.", "structure": {"cell": {"a": 7.36, "b": 9.43, "c": 10.712, "alpha": 112.15, "beta": 92.29, "gamma": 99.98}, "sites": [["N", "2i", 0.2284, 0.9768, 0.2155], ["N", "2i", 0.3347, 0.5254, 0.1337], ["H", "2i", 0.0514, 0.2701, 0.5439], ["H", "2i", 0.063, 0.8458, 0.2989], ["H", "2i", 0.1547, 0.4527, 0.8982], ["H", "2i", 0.215, 0.0064, 0.5355], ["H", "2i", 0.2283, 0.0655, 0.8624], ["H", "2i", 0.2399, 0.2316, 0.981], ["H", "2i", 0.2365, 0.365, 0.2149], ["H", "2i", 0.3847, 0.5379, 0.4473], ["H", "2i", 0.4085, 0.109, 0.1391], ["H", "2i", 0.4117, 0.1142, 0.7115], ["H", "2i", 0.4286, 0.6958, 0.0615], ["H", "2i", 0.4245, 0.7187, 0.6364], ["Co", "1a", 0, 0, 0], ["C", "2i", 0.0273, 0.3709, 0.525], ["C", "2i", 0.0447, 0.6498, 0.6041], ["C", "2i", 0.0743, 0.8087, 0.7181], ["C", "2i", 0.0735, 0.5193, 0.6287], ["C", "2i", 0.1656, 0.5402, 0.7631], ["C", "2i", 0.1756, 0.9458, 0.3239], ["C", "2i", 0.2624, 0.0371, 0.4525], ["C", "2i", 0.3197, 0.4806, 0.2393], ["C", "2i", 0.3729, 0.0952, 0.2314], ["C", "2i", 0.4021, 0.58, 0.3666], ["C", "2i", 0.4065, 0.1655, 0.4739], ["C", "2i", 0.4288, 0.6697, 0.1516], ["C", "2i", 0.4608, 0.1899, 0.3585], ["C", "2i", 0.4851, 0.2288, 0.722], ["C", "2i", 0.4957, 0.2709, 0.6097], ["O", "2i", 0.0045, 0.1889, 0.1785], ["O", "2i", 0.0823, 0.4379, 0.8101], ["O", "2i", 0.1385, 0.8908, 0.0953], ["O", "2i", 0.1657, 0.9239, 0.7014], ["O", "2i", 0.2459, 0.1218, 0.9621], ["O", "2i", 0.2586, 0.4254, 0.0131], ["O", "2i", 0.306, 0.6383, 0.8185]], "relaxed_in": "r²SCAN+rVV10", "starting_structure": "a measured one from the Crystallography Open Database"}, "values": {"refractive_index_at_long_wavelengths": 1.86, "electronic_permittivity": 3.45, "refractive_index_at_589_nm": 1.94, "refractive_index_at_589_nm_by_polarisation": {"at 25° from a": 1.56, "at 33° from b": 1.84, "at 41° from c": 2.35}, "birefringence_at_long_wavelengths": 0.64, "birefringence_at_589_nm": 0.79, "abbe_number": null, "onset_of_direct_absorption_at_1_per_μm_eV": 2.79, "onset_above_band_gap_eV": 0.23, "onset_of_direct_absorption_at_10_per_μm_eV": 3.26, "direct_absorption_at_589_nm_per_μm": 0, "efficiency_of_an_ideal_solar_cell_0.5_μm_thick_by_direct_absorption_percent": 5.8}, "ground_state": {"method": "r²SCAN+rVV10", "program": "dft", "energy_above_hull_meV_per_atom": 290, "magnetic_order": "ferromagnetic", "kind_of_order_is_decided_in_this_method": false}, "notes_on_the_results": {"notes": ["Every transition is moved up by 1.65 eV, which makes the least direct gap 2.63 eV, as in HSE06. The band gap in HSE06 is 2.56 eV, and without a phonon or the flip of a spin nothing is absorbed between the two.", "The transition across r²SCAN+rVV10's least direct gap, at the zone-boundary point k = (0.5, −0.5, 0), is forbidden or nearly so: its Kane energy 2|p|²/m is under 0.01 eV. The first transition at that point whose mean Kane energy is 1 eV or more lies 1.57 eV higher.", "Some polarisation reaches 1 per μm at 2.74 eV, and each has done so by 3.56 eV. But they don't all reach it at once until 4.32 eV.", "Up to 10 eV, the mean ε₂, smoothed by 0.1 eV, has 7 peaks, of which the lowest in energy and the most prominent are 1.6 at 3.4 eV, 5.7 at 4.4 eV, 2.8 at 6.0 eV and 2.7 at 7.2 eV.", "The mean index rises by 0.0910 from 656 to 486 nm, for an Abbe number of 10.4, which doesn't count, since the crystal absorbs at or near those wavelengths.", "Sunlight (AM1.5G) offers 5.5 mA/cm² above the band gap of 2.56 eV, of which a film 500 nm thick on a mirror, with no reflection at its front, absorbs 2.8 by direct transitions. With only the radiative loss of a perfect absorber with that gap, a film's efficiency would be 5.8%. That is as uncertain as the absorption near the edge.", "The shift exceeds the gap that it corrects, so the strength of the absorption near the edge is uncertain. Where that absorption is strong, the index is uncertain too, even at long wavelengths. In a magnet one shift for all transitions is crude, and those within an ion's own shell, which colour many such crystals, are missing. Local fields would lower the index and the absorption most for light polarised perpendicular to its chains.", "The remaining notes are on the crystal's structure and ground state.", "The magnetic order is undecided, since the lowest states are too close to rank with confidence. The spins lie 7.4 Å or more apart and hardly couple, so they would be paramagnetic at all but the lowest temperatures."]}, "run_times": {"this_property": ["HSE06 single point with band energies (73 atoms, 12 k-points, bands at 6 k-points, spin-polarised): 99 s on 32 vCPUs (AMD EPYC).", "r²SCAN+rVV10 single point with independent-particle optics (73 atoms, 80 k-points, 308 bands, k·p interpolation between the k-points, spin-polarised): 6.3 min on 16 vCPUs (AMD EPYC).", "r²SCAN+rVV10 single point with independent-particle optics (73 atoms, 80 k-points, 1 k-point for the optics, 91 empty bands, spin-polarised): 5.7 min on 16 vCPUs (AMD EPYC).", "Together these used 4.1 vCPU-hours."]}}